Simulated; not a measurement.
{"formula": "SiC", "space_group": "P6_3mc", "property": "point defect", "of": {"defect": "interstitial W"}, "method": {"name": "r²SCAN supercell at one k-point, searched from several starting structures in PBEsol, corrected for its size, and set against HSE06's band edges, with the energies of the states that are stable or nearly so from a larger supercell of 184 atoms", "program": "VASP 6.6.1, with our DFT code for the band edges and the permittivity, and pydefect 0.10.1 for the correction", "known_error": "Twenty-nine levels of Ti to Cu, nearly all in tetrahedral semiconductors, were 0.2 eV from measured ones on average, but both in gaps of over 3.5 eV were 0.8 too high; formation energies were 0.5 eV off for Schottky and Frenkel pairs, nearly all in halides, and a like calculation of neutral oxygen vacancies was 0.8 eV off; those tests had no larger supercell and no 4d or 5d guest."}, "notes": ["Charges from +6 to −2 were calculated, in a supercell of 96 atoms whose images lie 10.1 Å apart. There, at one mean-value k-point, away from Γ, VASP relaxed 45 defect structures with PBEsol, and then, with r²SCAN, the best at each charge that the defect held. A relaxation stops, often at its first step in the second functional, once it is predicted to gain under 4 meV more in the first or 8 meV in the second, and that gain is counted. One that runs out of steps may have up to 50 meV left. The size correction (after Kumagai and Oba) uses a static permittivity of 9.8 to 10.4 by axis.", "Spin–orbit coupling is left out, though it is strong in the 5d shell of W, so any level or spin that involves that shell is less sure.", "The remaining notes are on the crystal's structure and ground state.", "A crystal with this formula and space group has been made, but this one began from another, predicted structure, and needn't have the same arrangement of atoms.", "The gap in r²SCAN is typically 20 to 30% too narrow, by our tests."], "caution": "Some of these results are doubtful; see the notes after them.", "structure": {"cell": {"a": 3.078, "c": 10.076}, "sites": [["Si", "2a", 0, 0, 0], ["Si", "2b", "1/3", "2/3", 0.2501], ["C", "2a", 0, 0, 0.1874], ["C", "2b", "1/3", "2/3", 0.4381]], "relaxed_in": "r²SCAN", "starting_structure": "a calculated one from the Alexandria database"}, "values": {"host_band_gap_eV": 3.14, "stable_charges": [4, 3, 2, 1, 0], "transition_levels": [{"charges": "+4/+3", "above_valence_band_eV": 0.23, "below_conduction_band_eV": 2.91}, {"charges": "+3/+2", "above_valence_band_eV": 0.71, "below_conduction_band_eV": 2.43}, {"charges": "+2/+1", "above_valence_band_eV": 1.37, "below_conduction_band_eV": 1.77}, {"charges": "+1/0", "above_valence_band_eV": 2.04, "below_conduction_band_eV": 1.11}], "formation_energy_with_fermi_level_at_valence_band_top_eV": {"+5": 7.0, "+4": 6.13, "+3": 6.37, "+2": 7.08, "+1": 8.45, "0": 10.49, "-1": 13.77, "-2": 17.02}, "formation_energy_with_fermi_level_in_mid_gap_eV": 10.02, "growth_for_these_energies": {"favours_the_defect": "most", "chemical_potentials_from_elements_at_0_K_eV": {"W": -0.15}, "in_equilibrium_with": ["solid WC from the Materials Project", "solid WSi₂ from the Materials Project"]}, "unpaired_electrons": {"+4": 0, "+3": 1, "+2": null, "+1": 1, "0": 0}, "capture_of_a_carrier": {"charge_before": 2, "captures": "electron", "zero_phonon_line_eV": 1.77, "relaxation_energy_eV": 0.44, "mean_phonon_energy_meV": 70, "huang_rhys_factor": null, "classical_barrier_to_nonradiative_capture_eV": 1.01, "emission_peak_if_radiative_eV": 1.33, "emission_width_at_300_K_eV": 0.44}}, "ground_state": {"method": "r²SCAN", "program": "our DFT code", "energy_above_hull_meV_per_atom": 0, "magnetic_order": "none"}, "notes_on_the_results": {"notes": ["Aligned by the mean electrostatic potential, HSE06's valence-band top lies 0.49 eV below r²SCAN's, and its conduction-band bottom 0.04 eV above r²SCAN's, whose gap is 2.61 eV with the supercell's settings. Unless it is said below, a deep level stays put while those edges move, so its depth changes by that edge's shift.", "With r²SCAN, VASP also relaxed the states that are stable or nearly so in a larger supercell, of 184 atoms whose images lie 13.0 Å apart, and corrected them likewise. That changed their energies by −0.14 eV at +4, −0.08 eV at +3, −0.07 eV at +2, −0.04 eV at +1, −0.04 eV at 0, −0.01 eV at −1 and −0.08 eV at −2. The results include those changes, while the structures, the relaxation that follows a capture and any other state's energy are the first cell's. Counting from the valence-band top, the first cell alone gave (+4/+3) at 0.18 eV; (+3/+2) at 0.70 eV; (+2/+1) at 1.34 eV; (+1/0) at 2.03 eV.", "No negative state was found to be stable in the gap (though the crossing (0/−1) lies only 0.14 eV inside the conduction band).", "At a charge of +4, it has 3 C at 1.87 to 2.18 Å and 1 Si at 2.26 Å. At a charge of +3, with one unpaired electron and 62% of the atoms' spin on one W, it has 5 C at 1.99 to 2.33 Å and 3 Si at 2.25 to 2.33 Å. At a charge of +2, it has 6 C at 2.09 to 2.42 Å and 5 Si at 2.24 to 2.54 Å. At a charge of +1, with one unpaired electron and 75% of the atoms' spin on one W, it has 6 C at 2.19 to 2.33 Å and 6 Si at 2.22 to 2.53 Å. At a charge of 0, it has 6 C at 2.20 to 2.33 Å and 6 Si at 2.24 to 2.45 Å.", "From its element at 0 K, whatever else that would form, it costs 0.15 eV less.", "At a charge of +2 the defect can capture an electron from the conduction-band bottom, which frees 1.77 eV. The atoms then move, by 2.6 amu^½ Å in mass-weighted distance, and give 0.44 eV to phonons, so the emission peaks at 1.33 eV. Of that relaxation, 0.10 eV is the correction for the cell's size, mostly for the ions' polarisation beyond it. The motion and its forces are only those within the cell. By the forces that set off that motion, the phonons' mean energy is 70 meV, and so the Huang–Rhys factor is 6.3. That makes the band 0.41 eV wide at half its height in the cold, and 0.44 eV at 300 K. The two states' parabolas cross 1.0 eV up, which is the classical barrier to capture without light. Any error in HSE06's gap passes into these energies. Stiff modes rule the phonons' mean energy, and far softer ones the atoms' motion, so that Huang–Rhys factor can't be trusted. This isn't the light of a transition within W's own d or f shells, which wasn't calculated. In our tests in GaN, this method's emission peaks were 0.15 to 0.9 eV too low.", "Where W has a partly filled d or f shell, its levels are less sure, since r²SCAN misplaces such a shell. The spin isn't settled, since in the first supercell, with two unpaired electrons the charge of +2 lies only about 0.15 eV higher than with none. That near the valence-band top, and at so high a charge, (+4/+3) may not lie in the gap at all, given the error of the correction for the cell's size.", "With the Fermi level at the valence-band top, the formation energy is 8.03 eV at a charge of +6. By these runs that charge is never stable, and in a larger cell the defect may not keep it.", "At a charge of +5, where it isn't stable, the last carriers may be the band's own, which only so small a cell holds near the defect. The size correction reaches 5.5 eV in the first supercell, so the energy at a charge of +5, +4 and +3 is less sure. The level (+4/+3) lies inside r²SCAN's own valence band, and would leave the gap if it moved with that edge to HSE06's. Each charge's spin was chosen at a k-point that splits degenerate levels, and in PBEsol unless another came close there, so a higher one may be the true one. Only its likeliest places were calculated, so a lower one may have been missed. Only the nearest neighbours are listed, so longer bonds may be left out. HSE06 often makes so wide a gap too narrow, by a few tenths of an eV or, in the widest, by over 2 eV, so levels may lie further from one edge or both than is given, and one just inside the true gap may be missed. The edges' error also passes into the formation energies of charged states, and of those with a shallow or localised carrier.", "The functionals r²SCAN, HSE06 and DD-RSH-CAM agree that this defect can turn positive (a donor level), and that it is stable at a charge of +4, +3, +2, +1 and 0. A level counts here however deep it is, and needn't dope the crystal. Of the levels that can be compared, (+2/+1) differs most: r²SCAN, HSE06 and DD-RSH-CAM put it 44%, 39% and 39% of the way up their gaps, and differ by 5% of the gap. These results aren't independent: each hybrid starts from r²SCAN's structures and spins and tries no other charge, and r²SCAN takes HSE06's band edges.", "Across a series of dopants between the atoms in this crystal, r²SCAN, HSE06 and DD-RSH-CAM mostly agree on the trend of the levels that all three give as values. Among 19 dopants, 210 pairs of those levels have the same charges and lie at least 5% of the gap apart in some functional, and all three put 181 of these pairs in the same order. That leaves out any level that one of them doesn't settle, on which they may agree less. On whether a dopant can turn positive, negative, both or neither anywhere in the gap, they agree for 19 of the 19 whose stable charges all three give."]}, "run_times": {"this_property": ["Our DFT code, r²SCAN single point (8 atoms, 192 k-points): 10 s on 4 vCPUs (Intel Xeon).", "Our DFT code, HSE06 single point with band energies (8 atoms, 192 k-points, bands at 2 k-points): 10 s on 16 vCPUs (Intel Xeon).", "Our DFT code, r²SCAN single point with band energies (8 atoms, 300 k-points, bands at 4 k-points): 7 s on 4 vCPUs (Intel Xeon).", "Our DFT code, r²SCAN DFPT Γ-point phonons, permittivity and Born charges with their ground state (8 atoms, 192 k-points, further k-points of its own for the field's response): 13 s on 16 vCPUs (Intel Xeon).", "pydefect, finite-size charge corrections, 56 runs: 2 to 3 s each on 4 vCPUs, summing to 2.4 min.", "Its runs, timed or not, include those on the perfect crystal, and any on an element, but not those behind its hull of competing phases."]}}